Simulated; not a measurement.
{"material": "amorphous SiO₂/largely crystalline HfO₂ with an oxide layer of 75% P and 25% Li", "family": "dipole layers between amorphous silica and largely crystalline hafnia", "design": {"dopant": "Li", "codopant": "P", "share": 75}, "added_cations_1e14_per_cm2": {"Li": 1.81, "P": 5.44}, "method": "Learned potentials made this structure. NEP89 quenched the two films, and PET-MAD relaxed them, and then, with every mass set to 25 u, melted the middle of the stack at 5000 K, held it at 3200 K for 4.5 ps, cooled it to 1400 K in 9 ps and then to 100 K, and relaxed it. r²SCAN at 500 eV (PAW, Γ point, dipole correction) then relaxed it for up to 12 steps, towards 0.12 eV/Å. Atoms tagged 0 stayed where the potentials put them, and those tagged 2 moved as one body. The undoped stacks' and crystalline oxides' values were calculated beforehand in the DFT code, with the same PAW files. A threshold shift is the vacuum step of a blank, which is the same stack with a layer of HfO₂, less this stack's. In trials with P alone, no chain of bonds joined the silica to the hafnia in 3 of 16 cells. The shift of such a cell is that of two separate faces with the oxide between them, and not of a bonded gate stack.", "check_against_measurements": "This method missed its check: for six elements, differences between mean shifts were 0.32 V off, where 0.25 was allowed and predicting no change gives 0.44. That supports a large change's direction, and not its size. The other quantities are unchecked. No measured shift was compared for Li. No measured shift was compared for P.", "limits": "There is no silicon channel, gate metal or fixed charge, and the layer was put at the interface by hand. The potentials have no explicit long-range electrostatics. PET-MAD's energies favour large dipoles more than r²SCAN's do, so it probably exaggerates differences between layers. The slab's free faces can set its gap. The melt's height is fixed by an assumed volume for each oxide, which the added thickness mostly repeats.", "note": "This is one small glass. Its step scatters from glass to glass by 0.6 to 1.2 V, depending on the layer, so only the mean of many is a prediction. A state's shares are as the DFT code divides it among the atoms, and another division would give other shares.", "zero_of_the_shifts": "The blank only adds HfO₂ to HfO₂, which should shift nothing, yet its vacuum step lies 0.26 ± 0.05 V from that of the stack with no layer, for an unknown cause. So the zero of these shifts is unsure by about that much, and those from the blank were mostly more negative than the measured ones.", "threshold_shift_of_all_cells_V": {"mean": -0.681, "standard_error": 0.123, "cells": 127, "mean_from_the_stack_with_no_layer": -0.417}, "r2SCAN": {"vacuum_step_hafnia_less_silica_eV": 2.263, "slab_gap_eV": 1.977, "highest_filled_state_shares": {"Si": 0.0, "O": 0.95, "Hf": 0.05, "P": 0.0, "Li": 0.0}, "lowest_empty_state_shares": {"Si": 0.3, "O": 0.68, "Hf": 0.0, "P": 0.0, "Li": 0.02}, "threshold_shift_V": -4.095, "largest_force_left_eV_per_angstrom": 0.071, "dopants": {"Li": {"effective_coordination_number": 3.02, "oxygen_bond_angstrom": 1.943, "share_of_its_oxygens_on_Si": 0.75, "share_of_its_oxygens_on_Hf": 0.0}, "P": {"effective_coordination_number": 3.87, "oxygen_bond_angstrom": 1.538, "share_of_its_oxygens_on_Si": 0.26, "share_of_its_oxygens_on_Hf": 0.57}}, "Si_O_Si_bridges": 43, "oxygens_on_one_Si": 10, "O_O_bonds": 0}, "structure_from_the_learned_potentials": {"cell_angstrom": [10.5, 10.5, 30.0], "elements": "Si O O O O Si O Si O O O O O O O O Si O O O O Si Si O Si Si Si Si O O O O O O O O O Si O O O Si Si O O O Si O Si Si Si Si O O Si O O O O O O O Si Si O O Si Si O Si O O Hf O O O Hf O O Hf O Hf Hf Hf O O O Hf Hf Hf O O O O O O O O O O O Hf O Hf Hf O O O Hf Hf O Hf O Hf O O O O O Hf Hf O O O O O Hf O O O O Hf Hf O Hf O O O O O O O Hf Hf P O O P O P P O P O O O O O P O O O O O O O Li Li", "tags": "111110011001101000000000011101110111111111001001100110110110101100000001212111111121211212121212122122221121111111212222212221112212211122221222111111111111111111111111", "positions_angstrom": [[1.317, 9.749, 11.652], [5.877, 3.546, 11.045], [7.817, 10.328, 12.933], [0.804, 7.56, 13.938], [4.042, 0.117, 10.463], [8.188, 0.898, 6.958], [1.486, 5.811, 5.309], [3.987, 0.294, 12.075], [7.749, 5.125, 12.079], [5.612, 6.841, 7.306], [10.018, 4.666, 8.569], [8.37, 3.52, 10.141], [8.909, 4.06, 14.19], [2.063, 1.444, 7.929], [8.713, 9.414, 10.544], [3.98, 1.221, 5.981], [5.26, 0.381, 6.551], [0.76, 6.857, 7.625], [5.217, 0.581, 8.152], [10.128, 4.132, 6.062], [8.543, 2.496, 7.285], [6.962, 6.324, 8.104], [1.515, 7.2, 6.218], [6.756, 0.891, 6.146], [4.861, 9.972, 9.26], [1.781, 7.168, 12.815], [9.717, 2.662, 10.482], [8.115, 0.19, 14.517], [9.312, 0.175, 5.984], [2.466, 10.478, 12.523], [8.828, 6.737, 14.04], [1.659, 5.615, 9.886], [3.102, 7.544, 6.432], [10.411, 10.007, 12.367], [4.382, 1.827, 12.375], [4.873, 9.502, 12.714], [6.244, 9.406, 9.864], [9.143, 2.918, 15.345], [1.406, 10.359, 10.162], [10.369, 1.78, 9.284], [6.705, 5.539, 9.533], [4.537, 3.408, 11.959], [1.259, 4.335, 6.023], [4.125, 8.691, 8.567], [1.576, 8.135, 11.466], [7.865, 5.227, 7.239], [2.407, 1.551, 6.299], [6.655, 5.266, 14.462], [8.113, 5.401, 13.684], [0.943, 5.465, 8.446], [9.067, 4.085, 7.318], [7.724, 9.18, 9.27], [6.284, 2.518, 14.029], [0.387, 9.993, 7.848], [8.958, 10.421, 11.795], [8.917, 1.595, 14.398], [1.448, 0.438, 5.603], [9.065, 1.544, 11.495], [4.388, 1.224, 15.323], [7.754, 7.709, 8.537], [0.428, 3.57, 11.131], [8.077, 10.421, 8.303], [7.17, 4.493, 10.695], [1.726, 4.566, 11.178], [0.643, 8.482, 5.666], [5.111, 9.277, 6.227], [0.287, 9.986, 6.225], [4.492, 8.036, 7.11], [2.027, 2.975, 5.565], [0.948, 0.635, 8.85], [1.867, 4.512, 7.526], [1.719, 5.604, 12.41], [8.436, 9.666, 23.152], [8.582, 6.067, 21.013], [4.555, 9.659, 24.638], [5.585, 7.059, 13.251], [9.614, 0.889, 20.52], [0.323, 0.948, 17.605], [8.992, 9.561, 15.151], [9.56, 7.844, 20.488], [8.206, 0.936, 19.013], [4.532, 8.182, 20.434], [0.601, 0.904, 24.249], [1.228, 9.538, 18.17], [7.321, 0.917, 22.869], [5.335, 6.186, 20.219], [6.147, 9.246, 20.74], [5.853, 0.912, 24.263], [7.232, 2.559, 18.318], [3.193, 6.15, 23.158], [3.286, 9.706, 21.078], [1.746, 9.652, 24.677], [0.577, 6.148, 20.209], [4.556, 6.153, 24.64], [4.892, 8.807, 18.612], [1.748, 6.149, 24.677], [3.333, 2.718, 21.033], [7.001, 6.165, 24.691], [1.751, 2.65, 24.676], [6.171, 3.773, 19.667], [4.606, 4.409, 22.675], [0.604, 7.902, 24.254], [4.602, 0.907, 22.677], [0.603, 4.402, 24.253], [4.011, 1.702, 17.429], [2.857, 0.434, 18.607], [4.558, 2.661, 24.632], [8.273, 2.912, 16.652], [6.554, 9.79, 18.916], [7.143, 5.564, 19.642], [2.578, 5.219, 18.982], [2.425, 0.945, 20.503], [0.708, 2.297, 20.576], [10.114, 3.988, 20.279], [9.848, 0.916, 22.665], [0.972, 8.734, 16.432], [9.853, 7.91, 22.67], [4.606, 7.901, 22.68], [9.806, 9.665, 24.623], [5.852, 4.412, 24.265], [8.439, 6.165, 23.158], [3.257, 7.675, 13.329], [7.324, 7.913, 22.872], [7.001, 2.663, 24.685], [6.998, 9.663, 24.682], [8.764, 9.6, 21.039], [4.199, 4.306, 20.105], [4.029, 3.268, 18.485], [2.075, 0.902, 22.861], [9.807, 6.16, 24.631], [10.212, 8.504, 18.813], [8.437, 2.666, 23.154], [3.192, 9.653, 23.16], [0.793, 10.297, 20.204], [10.001, 7.938, 15.356], [9.008, 6.976, 16.857], [9.85, 4.414, 22.669], [2.079, 7.9, 22.868], [7.323, 4.419, 22.874], [2.075, 4.401, 22.863], [8.74, 2.691, 21.048], [9.809, 2.662, 24.625], [5.854, 7.909, 24.267], [3.191, 2.653, 23.155], [7.721, 7.363, 17.569], [0.174, 2.869, 15.836], [0.407, 3.391, 18.298], [2.065, 6.396, 19.784], [5.71, 1.044, 18.521], [4.538, 7.967, 12.517], [5.812, 1.769, 15.236], [5.852, 2.584, 16.57], [5.209, 5.66, 14.126], [2.302, 7.79, 19.199], [6.813, 6.132, 17.646], [3.127, 3.749, 11.178], [3.006, 6.317, 21.036], [8.561, 4.198, 19.01], [0.773, 2.383, 17.226], [2.224, 2.339, 16.798], [4.655, 4.634, 13.051], [6.758, 0.481, 15.374], [7.9, 7.59, 19.159], [7.184, 8.712, 17.149], [4.391, 7.591, 11.089], [4.292, 5.891, 15.217], [7.85, 2.504, 13.008], [2.896, 7.571, 10.01]]}, "structure_after_r2SCAN": {"cell_angstrom": [10.5, 10.5, 30.0], "elements": "Si O O O O Si O Si O O O O O O O O Si O O O O Si Si O Si Si Si Si O O O O O O O O O Si O O O Si Si O O O Si O Si Si Si Si O O Si O O O O O O O Si Si O O Si Si O Si O O Hf O O O Hf O O Hf O Hf Hf Hf O O O Hf Hf Hf O O O O O O O O O O O Hf O Hf Hf O O O Hf Hf O Hf O Hf O O O O O Hf Hf O O O O O Hf O O O O Hf Hf O Hf O O O O O O O Hf Hf P O O P O P P O P O O O O O P O O O O O O O Li Li", "tags": "111110011001101000000000011101110111111111001001100110110110101100000001212111111121211212121212122122221121111111212222212221112212211122221222111111111111111111111111", "positions_angstrom": [[1.299, 9.722, 11.634], [5.741, 3.487, 10.888], [7.775, 10.149, 12.902], [0.609, 7.598, 13.812], [4.045, 0.067, 10.479], [8.188, 0.898, 6.958], [1.486, 5.811, 5.309], [3.968, 0.235, 12.105], [7.617, 4.921, 12.091], [5.612, 6.841, 7.306], [10.018, 4.666, 8.569], [8.306, 3.457, 10.064], [8.69, 3.764, 14.214], [2.063, 1.444, 7.929], [8.734, 9.383, 10.52], [3.98, 1.221, 5.981], [5.26, 0.381, 6.551], [0.76, 6.857, 7.625], [5.217, 0.581, 8.152], [10.128, 4.132, 6.062], [8.543, 2.496, 7.285], [6.962, 6.324, 8.104], [1.515, 7.2, 6.218], [6.756, 0.891, 6.146], [4.861, 9.972, 9.26], [1.675, 7.16, 12.804], [9.644, 2.615, 10.493], [8.016, -0.062, 14.53], [9.312, 0.175, 5.984], [2.446, 10.416, 12.518], [8.812, 6.436, 14.003], [1.633, 5.588, 9.888], [3.102, 7.544, 6.432], [10.405, 10.019, 12.339], [4.321, 1.785, 12.327], [4.834, 9.431, 12.733], [6.248, 9.399, 9.844], [8.998, 2.638, 15.396], [1.419, 10.35, 10.143], [10.355, 1.764, 9.291], [6.702, 5.516, 9.515], [4.454, 3.348, 11.888], [1.259, 4.335, 6.023], [4.125, 8.691, 8.567], [1.538, 8.109, 11.417], [7.865, 5.227, 7.239], [2.407, 1.551, 6.299], [6.523, 5.141, 14.474], [7.994, 5.149, 13.712], [0.943, 5.465, 8.446], [9.067, 4.085, 7.318], [7.73, 9.175, 9.274], [6.167, 2.279, 14.044], [0.387, 9.993, 7.848], [8.929, 10.365, 11.81], [8.844, 1.326, 14.411], [1.448, 0.438, 5.603], [8.975, 1.492, 11.483], [4.26, 0.907, 15.217], [7.754, 7.709, 8.537], [0.322, 3.568, 11.138], [8.077, 10.421, 8.303], [7.086, 4.396, 10.658], [1.645, 4.535, 11.194], [0.643, 8.482, 5.666], [5.111, 9.277, 6.227], [0.287, 9.986, 6.225], [4.492, 8.036, 7.11], [2.027, 2.975, 5.565], [0.948, 0.635, 8.85], [1.867, 4.512, 7.526], [1.665, 5.588, 12.402], [8.211, 9.286, 23.141], [8.373, 5.693, 20.98], [4.33, 9.28, 24.627], [5.481, 6.983, 13.299], [9.393, 0.524, 20.548], [0.182, 0.597, 17.443], [8.855, 9.272, 15.15], [9.364, 7.472, 20.47], [8.033, 0.551, 18.989], [4.326, 7.811, 20.43], [0.376, 0.525, 24.238], [1.054, 9.189, 18.179], [7.096, 0.538, 22.858], [5.144, 5.816, 20.185], [5.94, 8.876, 20.712], [5.628, 0.532, 24.251], [7.056, 2.175, 18.356], [2.968, 5.771, 23.147], [3.055, 9.325, 21.05], [1.521, 9.273, 24.665], [0.385, 5.778, 20.192], [4.33, 5.774, 24.628], [4.691, 8.418, 18.588], [1.522, 5.77, 24.665], [3.116, 2.36, 21.018], [6.775, 5.786, 24.679], [1.525, 2.271, 24.664], [5.972, 3.399, 19.676], [4.38, 4.03, 22.663], [0.378, 7.523, 24.242], [4.376, 0.528, 22.666], [0.377, 4.023, 24.241], [3.831, 1.345, 17.418], [2.673, 0.105, 18.599], [4.333, 2.282, 24.62], [8.096, 2.524, 16.663], [6.357, 9.386, 18.888], [6.947, 5.189, 19.608], [2.403, 4.872, 18.952], [2.227, 0.594, 20.514], [0.477, 1.958, 20.648], [9.891, 3.622, 20.333], [9.623, 0.537, 22.654], [0.878, 8.34, 16.43], [9.628, 7.531, 22.658], [4.38, 7.522, 22.669], [9.58, 9.286, 24.612], [5.627, 4.033, 24.253], [8.213, 5.786, 23.146], [3.151, 7.652, 13.341], [7.098, 7.534, 22.861], [6.776, 2.284, 24.673], [6.773, 9.284, 24.67], [8.566, 9.217, 21.015], [4.007, 3.94, 20.115], [3.836, 2.874, 18.494], [1.849, 0.523, 22.85], [9.582, 5.781, 24.62], [10.03, 8.15, 18.789], [8.211, 2.287, 23.142], [2.966, 9.274, 23.148], [0.581, 9.992, 20.129], [9.88, 7.666, 15.394], [8.837, 6.63, 16.814], [9.625, 4.035, 22.657], [1.854, 7.521, 22.857], [7.098, 4.04, 22.862], [1.85, 4.022, 22.852], [8.484, 2.319, 21.02], [9.584, 2.282, 24.614], [5.629, 7.53, 24.256], [2.966, 2.274, 23.143], [7.538, 6.994, 17.527], [0.03, 2.685, 15.847], [0.294, 2.989, 18.323], [1.87, 6.028, 19.763], [5.539, 0.657, 18.463], [4.458, 7.903, 12.558], [5.664, 1.494, 15.223], [5.665, 2.28, 16.56], [5.096, 5.55, 14.109], [2.093, 7.431, 19.191], [6.654, 5.748, 17.599], [3.017, 3.681, 11.148], [2.8, 5.946, 21.018], [8.374, 3.824, 18.998], [0.645, 2.054, 17.193], [2.083, 2.014, 16.702], [4.624, 4.57, 12.951], [6.637, 0.215, 15.337], [7.71, 7.24, 19.108], [6.977, 8.32, 17.073], [4.339, 7.533, 11.122], [4.106, 5.713, 15.145], [7.763, 2.319, 13.128], [2.855, 7.508, 10.07]]}, "run_times": ["melt and quench of 2 cells with the learned potential PET-MAD, 64 runs (168 atoms): 2,181 to 4,657 s each on 4 vCPUs (AMD EPYC, Intel Xeon).", "r²SCAN relaxation, 128 runs (168 atoms): 106 to 568 s each on 16 vCPUs (AMD EPYC, Intel Xeon).", "HSE06 single point, 4 runs (168 atoms): 390 to 736 s each on 16 vCPUs (AMD EPYC, Intel Xeon)."]}